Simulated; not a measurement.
{"formula": "Ca2Pd2Ga", "space_group": "Immm", "property": "relaxed structure and formation energy", "method": {"name": "r²SCAN", "program": "dft", "known_error": "On alloys and other crystals with few anions or none in our tests, it missed measured formation enthalpies by 0.05 eV per atom and volumes by 1.5% on average. Its competing phases and elements may have used any of our builds. Put on one zero, their energies agreed within 0.13 meV per atom in nine of ten, but about one magnetic run in fifty ended in another state."}, "notes": ["A learned potential took the relaxation's first steps, and DFT finished it. No distortion of lower symmetry was looked for, except any that an order of spins or orbitals brings, so the crystal may be unstable against one.", "The hull is built from a list of measured and predicted phases of these elements, in the same method. Most of those were relaxed by a learned potential and then loosely by DFT, which in a few left the potential's cell as it was.", "In our tests the cohesive energies of 22 transition metals missed by 0.4 eV per atom on average, and a compound carries its elements' errors in proportion.", "The states at the Fermi level are averaged over about 0.1 eV.", "The formation energy is relative to fcc Ca, fcc Pd (ferromagnetic in r²SCAN, unlike the real metal; the moments lower that metal by about 10 meV per Pd atom) and α-Ga."], "values": {"formation_energy_eV_per_atom": -0.782, "energy_above_hull_meV_per_atom": 18, "cohesive_energy_eV_per_atom": 3.82, "band_gap_eV": 0.0, "states_at_fermi_level_per_eV_per_atom": 0.43, "unenhanced_sommerfeld_coefficient_mJ_per_K2_per_mol_of_atoms": 1.01, "density_g_per_cm3": 5.6, "volume_Å3_per_atom": 21.5, "magnetic_order": "none", "dimensions_of_bonding": 3, "is_polar": false, "nearest_neighbours_Å": {"Pd–Ga": 2.54, "Ca–Pd": 3.08}, "neighbours": {"Ca": "6 Pd (2 at 3.08 and 4 at 3.09 Å), 4 Ga (2 at 3.35 and 2 at 3.44 Å) and 5 Ca (1 at 3.53 and 4 at 3.67 Å)", "Pd": "2 Ga at 2.54 Å (111° apart), 2 Pd at 2.84 and 2.86 Å and 6 Ca (2 at 3.08 and 4 at 3.09 Å)", "Ga": "4 Pd at 2.54 Å and 8 Ca (4 at 3.35 and 4 at 3.44 Å) [icosahedron]"}, "lowest_mixture_of_other_formulas": [{"formula": "Ca4Pd4Ga3", "space_group": "C2/c", "share_of_atoms": 0.6, "formation_energy_eV_per_atom": -0.79, "structure_is_by_analogy": true}, {"formula": "Ca2Pd3Ga", "space_group": "R-3m", "share_of_atoms": 0.218, "formation_energy_eV_per_atom": -0.809, "structure_is_from": "Alexandria"}, {"formula": "Ca3Pd2", "space_group": "R-3", "share_of_atoms": 0.182, "formation_energy_eV_per_atom": -0.621, "structure_is_from": "the Materials Project"}], "energy_above_that_mixture_meV_per_atom": -18}, "structure": {"cell": {"a": 4.193, "b": 5.706, "c": 8.988}, "sites": [["Ca", "4i", 0, 0, 0.3038], ["Pd", "4g", 0, 0.2508, 0], ["Ga", "2b", 0, 0.5, 0.5]], "relaxed_in": "r²SCAN", "before_relaxation": {"source": "a calculated one from the Alexandria database", "space_group": "Immm", "cell": {"a": 4.205, "b": 5.764, "c": 9.069}, "sites": [["Ca", "4i", 0, 0, 0.3039], ["Pd", "4g", 0, 0.2523, 0], ["Ga", "2b", 0, 0.5, 0.5]]}}, "notes_on_the_results": {"notes": ["The crystal lies 18 meV per atom above another structure of this formula, one from the Materials Project in space group C2/c. That structure has a formation energy of −0.800 eV per atom and 21.3 Å³ per atom, and is listed with 10 atoms in its primitive cell. On its own mesh of k-points, that structure's gap is zero in r²SCAN. The Materials Project or the COD lists a sample in that space group.", "No lower state came from starting with parallel or opposed spins."]}, "run_times": {"relaxation_and_ground_state": ["The learned potential PET-MAD, first guess at the structure, which DFT may not use (5 atoms): 9 s on 4 vCPUs (AMD EPYC).", "r²SCAN single point, 10 runs: from 6 s (5 atoms, 300 k-points, light settings) to 16 s (10 atoms, 150 k-points, spin-polarised, light settings) on 4 vCPUs (AMD EPYC), summing to 1.9 min.", "r²SCAN single point, 2 runs (10 atoms, 180 k-points, spin-polarised, light settings): 8 to 10 s each on 16 vCPUs (AMD EPYC).", "r²SCAN relaxation (5 atoms, 432 k-points, 5 steps): 15 s on 4 vCPUs (AMD EPYC).", "r²SCAN single point with band energies (5 atoms, 480 k-points, bands at 313 k-points): 16 s on 4 vCPUs (AMD EPYC).", "Together these used 15 vCPU-minutes."]}}